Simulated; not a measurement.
{"formula": "KBaScF6", "space_group": "P-31c", "property": "relaxed structure and formation energy", "method": {"name": "r²SCAN", "program": "dft", "known_error": "On oxides and halides in our tests, it missed measured formation enthalpies by 0.07 eV per atom and volumes by 1% on average. Its competing phases and elements may have used any of our builds. Put on one zero, their energies agreed within 0.13 meV per atom in nine of ten, but about one magnetic run in fifty ended in another state."}, "notes": ["A learned potential took the relaxation's first steps, and DFT finished it. No distortion of lower symmetry was looked for, except any that an order of spins or orbitals brings, so the crystal may be unstable against one.", "The hull is built from a list of measured and predicted phases of these elements, in the same method. Most of those were relaxed by a learned potential and then loosely by DFT, which in a few left the potential's cell as it was.", "In our tests the cohesive energies of 22 transition metals missed by 0.4 eV per atom on average, and a compound carries its elements' errors in proportion.", "The formation energy is relative to bcc K, bcc Ba, hcp Sc (ferromagnetic in r²SCAN, unlike the real metal; the moments lower that metal by about 40 meV per Sc atom) and F₂ molecules.", "Our list of phases has no other structure of this formula, so none was compared.", "The gap of a halide in r²SCAN is typically 25 to 35% too narrow, by our tests."], "structure": {"cell": {"a": 6.17, "c": 10.209}, "sites": [["K", "2c", "1/3", "2/3", 0.25], ["Ba", "2b", 0, 0, 0], ["Sc", "2d", "2/3", "1/3", 0.25], ["F", "12i", 0.0698, 0.3871, 0.6388]], "relaxed_in": "r²SCAN", "before_relaxation": {"source": "a calculated one from the Alexandria database", "space_group": "P-31c", "cell": {"a": 6.232, "c": 10.392}, "sites": [["K", "2c", "1/3", "2/3", 0.25], ["Ba", "2b", 0, 0, 0], ["Sc", "2d", "2/3", "1/3", 0.25], ["F", "12i", 0.071, 0.3864, 0.6394]]}}, "values": {"formation_energy_eV_per_atom": -3.946, "energy_above_hull_meV_per_atom": 69, "cohesive_energy_eV_per_atom": 5.3, "band_gap_eV": 7.43, "gap_is_direct": true, "least_direct_gap_eV": 7.43, "density_g_per_cm3": 3.31, "volume_Å3_per_atom": 18.7, "magnetic_order": "none", "dimensions_of_bonding": 3, "is_polar": false, "nearest_neighbours_Å": {"Sc–F": 2.03, "K–F": 2.6, "Ba–F": 2.62}, "neighbours": {"K": "6 F at 2.60 Å", "Ba": "6 F at 2.62 Å [BaF₆ octahedron, angles 86 to 94°]", "Sc": "6 F at 2.03 Å [ScF₆ octahedron, angles 85 to 92°]", "F": "1 Sc at 2.03 Å, 1 K at 2.60 Å and 1 Ba at 2.62 Å"}, "shortest_distances_of_other_pairs_Å": {"K–Sc": 3.56}, "lowest_mixture_of_other_formulas": [{"formula": "Ba3Sc2F12", "space_group": "P4/mbm", "share_of_atoms": 0.63, "formation_energy_eV_per_atom": -4.279, "structure_is_by_analogy": true}, {"formula": "K3ScF6", "space_group": "P2_1/c", "share_of_atoms": 0.37, "formation_energy_eV_per_atom": -3.566, "structure_is_by_analogy": true}], "energy_above_that_mixture_meV_per_atom": 69}, "notes_on_the_results": {"notes": ["Through its 6 F, Ba shares corners with 6 Sc. Through its 6 F, Sc shares corners with 6 Ba. That count leaves out K.", "No moments survive from a start with parallel spins.", "The band gap is direct, at Γ."]}, "run_times": {"relaxation_and_ground_state": ["The learned potential PET-MAD, first guess at the structure, which DFT may not use (18 atoms): 12 s on 4 vCPUs (AMD EPYC).", "r²SCAN single point, 2 runs (18 atoms): 17 s (48 k-points, spin-polarised) and 18 s (144 k-points) on 4 vCPUs (Intel Xeon).", "r²SCAN relaxation (18 atoms, 48 k-points, 6 steps): 10 s on 16 vCPUs (Intel Xeon).", "r²SCAN single point with band energies (18 atoms, 48 k-points, bands at 38 k-points): 11 s on 16 vCPUs (Intel Xeon).", "r²SCAN single point with band energies (18 atoms, 48 k-points, bands at 3 k-points): 12 s on 4 vCPUs (Intel Xeon).", "Together these used 9.5 vCPU-minutes."]}}